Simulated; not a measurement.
{"formula": "NiPt2", "space_group": "Pnma", "property": "electric field gradients and quadrupole couplings", "method": {"name": "r²SCAN", "program": "our DFT code", "known_error": "These runs use our DFT code's usual PAW data, as the ground state did."}, "notes": ["The gradients are for atoms at rest. Vzz is the tensor's principal value of largest size. A coupling is the size of eQVzz/h, for the isotope's tabulated quadrupole moment Q (Stone, IAEA, INDC(NDS)-0833, 2021). A site's number counts its element's sites in the structure's order.", "Spin–orbit coupling is left out, which can move the gradients at and beside Pt. In our tests it moved some heavy elements' by next to nothing, and Bi's in Bi₂Se₃ by over half.", "The gradients are those of the magnetic state, whose order, uneven filling of the orbitals or slight distortion can give a site a gradient or an asymmetry that the structure's symmetry forbids. Where it makes a site's atoms differ, the largest is given. An NQR line leaves out the hyperfine field of that order, which would split it.", "The remaining notes are on the crystal's structure and ground state.", "r²SCAN can give a metal moments that are too large, or that the real one lacks, and can choose the wrong order."], "caution": "Some of these results are doubtful; see the notes after them.", "values": {"sites": {"Ni": {"Vzz_1e21_V_per_m2": -1.87, "asymmetry": 0.06, "isotope": "61Ni", "quadrupole_coupling_size_MHz": 7.31, "highest_NQR_line_MHz": 3.66}, "Pt1": {"Vzz_1e21_V_per_m2": 7.67, "asymmetry": 0.12, "Vzz_axis": "at 53° to its shortest bond (to Ni)"}, "Pt2": {"Vzz_1e21_V_per_m2": 2.19, "asymmetry": 0.22, "Vzz_axis": "towards a neighbouring Ni"}}}, "structure": {"cell": {"a": 7.712, "b": 2.738, "c": 8.046}, "sites": [["Ni", "4c", 0.1322, 0.25, 0.0872], ["Pt", "4c", 0.1109, 0.25, 0.7677], ["Pt", "4c", 0.1318, 0.25, 0.4204]], "relaxed_in": "r²SCAN", "starting_structure": "a calculated one from the Alexandria database"}, "ground_state": {"method": "r²SCAN", "program": "our DFT code", "energy_above_hull_meV_per_atom": 24, "magnetic_order": "ferromagnetic"}, "notes_on_the_results": {"notes": ["At Pt2, a coarser mesh of k-points changes the gradient by 14%.", "By Löwdin's projections in our DFT code, Pt1's d orbitals hold 9.03 electrons, and dxy + dx²−y² − (dxz + dyz)/2 − dz² is −0.07, with z along the axis of Vzz; Pt2's d orbitals hold 8.99 electrons, and dxy + dx²−y² − (dxz + dyz)/2 − dz² is −0.06, with z along the axis of Vzz. These counts move charge from anions to cations, so they compare only between sites with like neighbours, and to about 0.03 electron. A positive imbalance makes Vzz more positive, but uneven p orbitals, which aren't counted, often outweigh it.", "The gradient at Pt1 and Pt2 is what is left of large parts that cancel.", "The gradient at Ni is less sure than the known error says. In our repeats of gradients over 0.3 × 10²¹ V/m² that passed our other checks, our DFT code's and VASP's sizes differed by over a quarter at 17 of 48 sites of Ni, against 4% of the sites of most other elements.", "At Ni, a coarser mesh of k-points may change the gradient by up to a quarter, or by 0.04 × 10²¹ V/m² where it is small.", "We haven't compared a gradient at Pt1 and Pt2 with measurement, so the known error doesn't cover it.", "The remaining notes are on the crystal's structure and ground state.", "The crystal lies 24 meV per atom above another structure of this formula, one from Alexandria in space group I4/mmm."]}, "run_times": {"this_property": ["Our DFT code, r²SCAN single point with electric field gradients (12 atoms, 1,176 k-points, spin-polarised): 72 s on 16 vCPUs (Intel Xeon).", "Our DFT code, r²SCAN single point with electric field gradients on a coarser k-mesh as a check (12 atoms, 550 k-points, spin-polarised): 52 s on 16 vCPUs (Intel Xeon).", "Our DFT code, r²SCAN single point (12 atoms, 550 k-points, spin-polarised): 87 s on 16 vCPUs (Intel Xeon).", "Together these used 56 vCPU-minutes."]}}